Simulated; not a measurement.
{"material": "amorphous Ta₈₅Al₁₅ oxide", "family": "amorphous high-κ oxides", "design": {"base": "Ta", "second": "Al", "second_percent": 15, "third": null, "third_percent": 0, "fourth": null, "fourth_percent": 0, "nitrogen": 0}, "nominal_atomic_percent": {"Al": 4.48, "O": 70.15, "Ta": 25.37}, "method": "One cell of this glass, which learned potentials quenched from the melt and DFT then relaxed. One cell's values scatter about the glass's. Springs kept the hot anions from pairing. So fast a quench leaves more disorder than a real glass has, and the composition may really crystallise or unmix. VASP then calculated the cells in r²SCAN+rVV10 at one k-point, without spin. A cell counts as relaxed if no force is over 0.15 eV/Å. A learned potential proposes how the ions follow a strain or a field, and directions in which it slides are pinned. That can leave one cell's modulus a fifth too high. The moduli are Voigt's averages, an upper bound. Neighbours are counted within 1.32 times the cation's usual distance to its three nearest anions, and their means are over the cations. The mean bond length averages each kind of bond's median. The formation energy is from the elements' crystals and molecules, whose runs had their own cutoff and k-meshes, with no correction. The electrons' responses are plain r²SCAN's. The spectrum is of independent electrons on a finer mesh, with the empty bands raised by HSE06's shift. Tauc's line is fitted where α is 30,000 to 200,000 per cm, and no gap is given where it ends well below the cells' lowest transitions. The index is at 633 nm, from ε∞ in a finite field, with that spectrum's dispersion.", "check_against_measurements": {"summary": "Against measurements on dense films and bulk glasses of oxides and oxynitrides, this method's mean error, and its root-mean-square error in a change, were: density 1% low and 5% (45 cases); Young's modulus 18% low and 21% (29 cases); index 1% high and 3% (34 cases); dielectric constant κ 3% low and 37% (76 cases); Tauc gap 13% low and 23% (31 cases, and 1 with no value). Over amorphous materials of all sorts, they were 1% high and 2% for 50 bond lengths, and 1% high and 13% for 53 coordination numbers. No formation energy or thermal conductivity was compared.", "properties": {"density": {"bar": "met", "least_change_taken_as_resolved": "12%"}, "Young's modulus": {"bar": "missed, with an error in a change of 21% (23% among films), against a bar of 11% and 64% for predicting no change", "least_change_taken_as_resolved": "26%"}, "refractive index": {"bar": "missed, with an error in a change of 4.1% among films, against a bar of 3.5% and 19% for predicting no change", "least_change_taken_as_resolved": "7%"}, "dielectric constant κ": {"bar": "missed, with an error in a change of 37% (45% among films), against a bar of 15% and 90% for predicting no change", "least_change_taken_as_resolved": "57%"}, "Tauc gap": {"bar": "missed, with an error in a change of 23%, against a bar of 9% and 39% for predicting no change", "least_change_taken_as_resolved": "26%"}, "mean bond length": {"bar": "missed, with an error in a change of 2.7% among films, against a bar of 2% and 22% for predicting no change", "least_change_taken_as_resolved": "4%"}, "mean coordination number": {"bar": "missed, with an error in a change of 13% (15% among films), against a bar of 10% and 69% for predicting no change", "least_change_taken_as_resolved": "17%"}}}, "atoms_in_the_cell": {"Al": 5, "O": 70, "Ta": 25}, "density_g_per_cm3": 6.967, "youngs_modulus_gpa": 88.322, "mean_coordination": 5.467, "mean_bond_length_angstrom": 1.932, "formation_energy_ev_per_atom": -3.043, "bulk_modulus_gpa": 51.693, "shear_modulus_gpa": 36.339, "failures": [], "structure_from_the_learned_potential": {"cubic_cell_side_angstrom": 11.177, "positions_angstrom": {"Al": [[2.849, 4.435, 3.772], [4.12, 1.62, 4.87], [10.842, 2.054, 7.149], [1.877, 10.727, 10.104], [3.913, 7.551, 3.565]], "O": [[9.609, 1.021, 3.751], [7.586, 10.575, 4.258], [8.115, 7.547, 4.405], [4.392, 6.195, 0.822], [5.641, 7.43, 3.034], [6.32, 4.061, 0.879], [5.763, 1.345, 4.379], [2.889, 0.134, 1.364], [5.954, 4.929, 3.451], [10.037, 3.182, 2.508], [0.405, 0.002, 2.78], [6.765, 0.29, 11.037], [3.459, 7.21, 7.787], [0.711, 7.077, 5.004], [8.316, 4.326, 8.354], [8.189, 3.418, 4.159], [1.733, 1.306, 10.514], [2.639, 5.022, 5.688], [9.424, 11.062, 1.209], [5.07, 9.457, 7.762], [7.948, 1.616, 6.102], [1.32, 5.753, 7.868], [6.138, 3.405, 7.126], [7.942, 5.976, 2.279], [5.816, 8.719, 5.369], [11.11, 0.541, 6.194], [2.378, 3.741, 10.816], [1.244, 6.432, 1.144], [4.009, 3.374, 4.687], [7.443, 2.614, 10.002], [0.652, 9.996, 0.077], [6.629, 7.188, 7.812], [1.033, 2.115, 1.744], [8.317, 8.882, 10.577], [3.532, 7.609, 5.348], [9.796, 5.668, 4.238], [10.454, 3.176, 5.858], [9.471, 2.115, 8.332], [5.059, 5.744, 6.355], [7.3, 1.681, 2.164], [4.143, 1.681, 6.636], [10.006, 9.059, 3.621], [1.121, 2.735, 7.9], [4.645, 1.998, 0.478], [3.021, 3.775, 2.014], [9.903, 2.194, 0.106], [2.962, 0.776, 3.978], [1.488, 8.775, 2.326], [9.566, 6.94, 6.692], [3.498, 4.045, 8.148], [3.572, 0.177, 9.357], [8.963, 4.967, 11.113], [1.246, 8.283, 7.404], [10.421, 9.323, 6.018], [7.036, 9.366, 1.968], [1.294, 10.045, 4.749], [3.853, 9.292, 3.275], [9.863, 7.778, 1.178], [8.954, 6.783, 9.275], [7.569, 5.439, 5.944], [6.828, 6.823, 0.172], [0.341, 7.558, 10.149], [0.877, 10.748, 8.594], [2.909, 10.577, 6.777], [2.572, 5.972, 10.093], [11.057, 4.236, 9.626], [2.643, 9.013, 9.98], [6.266, 0.882, 8.182], [3.124, 6.055, 3.066], [1.115, 4.087, 3.876]], "Ta": [[8.662, 6.903, 11.112], [1.937, 7.529, 9.201], [6.476, 2.152, 0.504], [4.456, 0.106, 7.819], [7.564, 1.358, 4.177], [10.527, 3.917, 4.18], [2.723, 5.373, 0.885], [10.083, 7.675, 5.016], [2.419, 10.435, 2.985], [10.657, 10.653, 4.413], [4.43, 4.041, 6.543], [2.078, 6.688, 6.259], [1.106, 10.165, 6.889], [8.175, 6.105, 7.659], [9.401, 3.49, 10.029], [1.713, 4.149, 8.953], [10.463, 1.464, 1.841], [7.466, 2.27, 7.825], [2.645, 1.988, 0.753], [6.87, 8.805, 3.827], [7.915, 10.212, 0.578], [7.688, 5.21, 4.087], [6.092, 5.761, 1.635], [0.466, 8.31, 0.82], [5.069, 7.775, 6.88]]}}, "structure_relaxed_by_dft": {"cubic_cell_side_angstrom": 11.126, "positions_angstrom": {"Al": [[2.822, 4.416, 3.762], [4.107, 1.617, 4.84], [10.814, 2.072, 7.101], [1.874, 10.695, 10.148], [3.86, 7.551, 3.544]], "O": [[9.611, 1.062, 3.747], [7.577, 10.539, 4.185], [8.058, 7.534, 4.339], [4.326, 6.242, 0.764], [5.583, 7.362, 3.031], [6.232, 4.054, 0.855], [5.754, 1.342, 4.371], [2.85, 0.063, 1.267], [5.927, 4.879, 3.41], [9.967, 3.174, 2.412], [0.425, 11.094, 2.747], [6.748, 0.291, 10.95], [3.418, 7.188, 7.776], [0.71, 7.039, 4.972], [8.309, 4.274, 8.281], [8.176, 3.433, 4.13], [1.667, 1.341, 10.48], [2.611, 4.974, 5.646], [9.342, 10.977, 1.278], [5.049, 9.418, 7.777], [7.952, 1.605, 6.055], [1.299, 5.714, 7.833], [6.13, 3.395, 7.052], [7.887, 5.995, 2.193], [5.81, 8.69, 5.388], [11.085, 0.556, 6.178], [2.421, 3.713, 10.778], [1.172, 6.356, 1.148], [4.007, 3.365, 4.64], [7.414, 2.611, 9.936], [0.6, 9.962, 0.137], [6.584, 7.13, 7.834], [1.052, 2.109, 1.795], [8.323, 8.791, 10.549], [3.505, 7.588, 5.328], [9.754, 5.669, 4.181], [10.426, 3.196, 5.819], [9.462, 2.083, 8.29], [5.032, 5.746, 6.295], [7.289, 1.703, 2.14], [4.106, 1.679, 6.604], [9.999, 9.017, 3.59], [1.155, 2.711, 7.85], [4.625, 1.947, 0.487], [3.039, 3.747, 2.008], [9.883, 2.107, 0.056], [2.97, 0.834, 3.864], [1.607, 8.672, 2.314], [9.523, 6.955, 6.674], [3.528, 4.052, 8.129], [3.547, 0.176, 9.366], [8.911, 4.881, 11.092], [1.21, 8.228, 7.385], [10.4, 9.297, 5.978], [6.923, 9.305, 1.925], [1.341, 10.018, 4.725], [3.943, 9.31, 3.301], [9.807, 7.726, 1.267], [8.905, 6.676, 9.286], [7.54, 5.45, 5.897], [6.751, 6.782, 0.116], [0.281, 7.536, 10.136], [0.881, 10.669, 8.616], [2.897, 10.515, 6.773], [2.505, 5.928, 10.048], [11.04, 4.206, 9.609], [2.604, 8.948, 10.036], [6.235, 0.893, 8.14], [3.105, 6.032, 3.035], [1.082, 4.096, 3.805]], "Ta": [[8.606, 6.824, 0.021], [1.886, 7.508, 9.179], [6.45, 2.15, 0.48], [4.431, 0.109, 7.82], [7.555, 1.384, 4.139], [10.441, 3.89, 4.115], [2.692, 5.35, 0.895], [10.027, 7.632, 4.968], [2.439, 10.383, 2.954], [10.645, 10.616, 4.394], [4.416, 4.028, 6.496], [2.061, 6.647, 6.24], [1.083, 10.126, 6.898], [8.152, 6.088, 7.646], [9.377, 3.447, 9.964], [1.733, 4.12, 8.921], [10.424, 1.441, 1.803], [7.457, 2.27, 7.771], [2.639, 1.978, 0.768], [6.783, 8.797, 3.791], [7.864, 10.141, 0.563], [7.64, 5.241, 4.042], [5.999, 5.763, 1.6], [0.449, 8.259, 0.858], [5.046, 7.736, 6.874]]}}, "run_times": ["melt and quench on the learned potential PET-MAD-S 1.6 (with VASP's single points, to correct its pressure), 6 runs (100 to 101 atoms): 7,404 to 11,068 s each on 4 vCPUs (AMD EPYC).", "r²SCAN+rVV10 relaxation in VASP, 6 runs (100 to 101 atoms): 428 to 1,124 s each on 16 vCPUs (AMD EPYC, Intel Xeon).", "r²SCAN response to a field in VASP, 4 runs (100 to 101 atoms): 1,530 to 2,588 s each on 16 vCPUs (AMD EPYC).", "r²SCAN+rVV10 force constants in VASP, 4 runs (100 to 101 atoms): 504 to 894 s each on 16 vCPUs (AMD EPYC).", "r²SCAN+rVV10 elastic constants in VASP, 6 runs (100 to 101 atoms): 626 to 2,433 s each on 16 vCPUs (AMD EPYC, Intel Xeon).", "HSE06 levels in VASP, 4 runs (100 to 101 atoms): 233 to 467 s each on 16 vCPUs (AMD EPYC).", "r²SCAN optical spectrum in VASP, 4 runs (100 to 101 atoms): 417 to 936 s each on 16 vCPUs (AMD EPYC)."]}